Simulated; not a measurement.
{"formula": "CoSeO3·H2O", "space_group": "P2_1/c", "property": "refractive index and optical absorption", "method": {"name": "r²SCAN+U+rVV10 by independent particles, moved to HSE06's gap, without excitons, local fields, phonons or spin–orbit coupling", "program": "dft", "known_error": "We have no test on magnets, and in our tests on 54 other crystals with direct gaps over 1.2 eV, it missed the refractive index measured below the gap by 3% on average."}, "notes": ["In a magnet one shift for all transitions is crude, and those within an ion's own shell, which colour many such crystals, are missing. Local fields would lower the index and the absorption most for light polarised perpendicular to its layers. In our tests on four layered semiconductors, that index less the one within the layers was 0.2 to 0.6 too high, so a large birefringence may be half the real one, and a small one many times too small or of the wrong sign.", "The onsets share the error of HSE06's gap. In our tests on 44 magnetic insulators of 3d metals, HSE06 missed the measured gap, mostly an edge of absorption, by 0.7 eV on average, and was usually too wide.", "Coordinates of k are in the reciprocal axes of the conventional cell.", "The remaining notes are on the crystal's structure and ground state.", "In our tests on oxides, the gap in r²SCAN with a U missed measured ones by 0.5 eV on average, and was about as often too wide as too narrow.", "r²SCAN+U+rVV10 can choose the wrong magnetic order, or give one to a crystal that really has none."], "structure": {"cell": {"a": 4.77, "b": 12.782, "c": 7.307, "beta": 129.36}, "sites": [["Co", "4e", 0.2038, 0.2318, 0.3835], ["H", "4e", 0.2611, 0.6104, 0.9577], ["H", "4e", 0.4477, 0.6277, 0.2238], ["Se", "4e", 0.3801, 0.5979, 0.6141], ["O", "4e", 0.047, 0.6295, 0.6205], ["O", "4e", 0.2556, 0.1737, 0.6633], ["O", "4e", 0.2988, 0.674, 0.3864], ["O", "4e", 0.5026, 0.1113, 0.3845]], "relaxed_in": "r²SCAN+U+rVV10 (U = 2.3 eV on Co)", "starting_structure": "a calculated one from the Materials Project"}, "values": {"refractive_index_at_long_wavelengths": 1.82, "electronic_permittivity": 3.3, "refractive_index_at_589_nm": 1.85, "refractive_index_at_589_nm_by_polarisation": {"along b": 1.76, "at 54° from c": 1.86, "at 14° from a": 1.92}, "birefringence_at_long_wavelengths": 0.15, "birefringence_at_589_nm": 0.16, "abbe_number": 37, "onset_of_direct_absorption_at_1_per_μm_eV": 4.75, "onset_above_band_gap_eV": 0.1, "onset_of_direct_absorption_at_10_per_μm_eV": 5.57, "direct_absorption_at_589_nm_per_μm": 0, "efficiency_of_an_ideal_solar_cell_0.5_μm_thick_by_direct_absorption_percent": 0.0}, "ground_state": {"method": "r²SCAN+U+rVV10", "program": "dft", "energy_above_hull_meV_per_atom": 8, "magnetic_order": "antiferromagnetic"}, "notes_on_the_results": {"notes": ["Every transition is moved up by 1.15 eV, which makes the least direct gap 4.70 eV, as in HSE06. The band gap in HSE06 is 4.65 eV, and without phonons nothing is absorbed between the two.", "The transition across r²SCAN+U+rVV10's least direct gap, at the zone-boundary point k = (0.5, 0, 0), is weak: its Kane energy 2|p|²/m is 0.09 eV, as a mean over polarisations. That is summed over the 2 transitions within about 0.03 eV of the lowest. The first transition at that point whose mean Kane energy is 1 eV or more lies 2.40 eV higher.", "Some polarisation reaches 1 per μm at 4.70 eV, and at 4.90 eV all of them do, a spread of 0.20 eV. The first polarisation lies nearly perpendicular to the ab plane and the last along b, 90° apart.", "Up to 12 eV, the mean ε₂, smoothed, has peaks of 3.9 at 7.5 eV, 3.3 at 8.2 eV and 2.8 at 10.0 eV."]}, "run_times": {"this_property": ["HSE06 single point with band energies (32 atoms, 16 k-points, bands at 5 k-points, spin-polarised): 3.2 min on 16 vCPUs (AMD EPYC).", "r²SCAN+U+rVV10 single point with independent-particle optics, 2 runs (32 atoms, 112 k-points, spin-polarised): 4.4 min (1 k-point for the optics, 70 empty bands) and 58 min (102 empty bands) on 16 vCPUs (AMD EPYC).", "Together these used 17 vCPU-hours."]}}